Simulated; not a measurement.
{"formula": "CrVSe5", "space_group": "P2_1/m", "property": "band gap", "method": {"name": "HSE06, without phonons or spin–orbit coupling", "program": "dft", "known_error": "In our tests HSE06 left no gap in two magnets that are measured to have one of about 1 eV or more."}, "notes": ["The calculation keeps the crystal's symmetry, so it could miss a gap that needs orbitals or charges to order, or atoms to pair.", "The remaining notes are on the crystal's structure and ground state.", "A non-collinear magnetic order, of which none was calculated, may be lower.", "Without a U, r²SCAN+rVV10 can turn an insulating sulfide or selenide with moments into a metal, as r²SCAN did GaV₄S₈ in our tests, though most such metals had no gap in HSE06 either.", "r²SCAN+rVV10 can give a metal moments that are too large, or that the real one lacks, and can choose the wrong order."], "caution": "The crystal's structure or ground state is in some doubt; see the notes after the results.", "structure": {"cell": {"a": 9.186, "b": 3.389, "c": 10.381, "beta": 115.91}, "sites": [["Cr", "2e", 0.063, 0.25, 0.3877], ["V", "2e", 0.7732, 0.25, 0.8679], ["Se", "2e", 0.0184, 0.25, 0.1309], ["Se", "2e", 0.1511, 0.25, 0.6509], ["Se", "2e", 0.3277, 0.25, 0.0028], ["Se", "2e", 0.4554, 0.25, 0.2498], ["Se", "2e", 0.727, 0.25, 0.5973]], "relaxed_in": "r²SCAN+rVV10", "starting_structure": "a guess, made by putting other elements into another crystal's structure, and relaxing or resizing it with learned potentials"}, "values": {"band_gap_eV": 0.0}, "ground_state": {"method": "r²SCAN+rVV10", "program": "dft", "energy_above_hull_meV_per_atom": 30, "band_gap_eV": 0.0, "magnetic_order": "antiferromagnetic"}, "notes_on_the_results": {"notes": ["The valence and conduction bands overlap, by at least 0.65 eV.", "The remaining notes are on the crystal's structure and ground state.", "In its magnetic order, a distortion strains the crystal by up to 0.7% and shifts atoms by up to 0.04 Å, which is averaged out in the structure that is given."]}, "run_times": {"this_property": ["HSE06 single point with band energies, 2 runs (28 atoms, 24 k-points, bands at 8 k-points, spin-polarised): 2.5 to 2.7 min each on 32 vCPUs (Intel Xeon).", "PBEsol+U single point, 8 runs (28 atoms, 8 k-points, spin-polarised): 28 to 49 s each on 4 vCPUs (Intel Xeon), summing to 5.5 min.", "PBEsol+U search for the lowest filling of the orbitals (28 atoms, 8 k-points, spin-polarised, light settings): 55 s on 4 vCPUs (Intel Xeon).", "Together these used 3.2 vCPU-hours."]}}